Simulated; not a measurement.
{"formula": "PaHSe2", "space_group": "R3m", "property": "relaxed structure and formation energy", "method": {"name": "r²SCAN+rVV10", "program": "dft", "known_error": "On compounds of Pa to Cm in our tests, with or without rVV10, it missed over 50 measured formation enthalpies by 0.07 to 0.08 eV per atom and 147 volumes by 2.2% on average. Its competing phases and elements may have used any of our builds. Put on one zero, their energies agreed within 0.13 meV per atom in nine of ten, but about one magnetic run in fifty ended in another state."}, "notes": ["A learned potential took the relaxation's first steps, and DFT finished it. No distortion of lower symmetry was looked for, except any that an order of spins or orbitals brings, so the crystal may be unstable against one.", "The values with spin–orbit coupling rest on a further run, with no atom moved. All the others leave it out. With Pa to Cm we haven't tested the coupling's effect on the formation energy against measurement, and it can differ much between functionals and between programs.", "The hull is built from a list of measured and predicted phases of these elements, in the same method. Most of those were relaxed by a learned potential and then loosely by DFT, which in a few left the potential's cell as it was.", "In our tests the cohesive energies of Th to Cm missed by up to 1 eV per atom.", "The formation energy leaves out zero-point energy, which matters with so much hydrogen.", "A label such as Se1 counts that element's sites, in the structure's order.", "Our list of phases has no other structure of this formula, so none was compared.", "Few compounds of Pa have been made, so a missing competing phase is likelier than usual.", "Protactinium has no stable isotope, so this crystal is radioactive.", "The gap in r²SCAN+rVV10 is typically 20 to 30% too narrow, by our tests.", "With spin–orbit coupling a gap in r²SCAN+rVV10 is usually too narrow, so it needn't be nearer the real one than the gap without."], "values": {"formation_energy_eV_per_atom": -1.3, "energy_above_hull_meV_per_atom": 0, "cohesive_energy_eV_per_atom": 4.95, "band_gap_eV": 1.37, "gap_is_direct": false, "least_direct_gap_eV": 1.6, "density_g_per_cm3": 7.5, "volume_Å3_per_atom": 21.57, "magnetic_order": "none", "formation_energy_with_spin_orbit_eV_per_atom": -1.324, "band_gap_with_spin_orbit_eV": 1.24, "least_direct_gap_with_spin_orbit_eV": 1.36, "dimensions_of_bonding": 2, "is_polar": true, "nearest_neighbours_Å": {"Pa–H": 2.24, "Pa–Se": 2.85}, "neighbours": {"Pa": "3 H at 2.24 Å and 6 Se at 2.85 Å", "H": "3 Pa at 2.24 Å", "Se1": "3 Pa at 2.85 Å", "Se2": "3 Pa at 2.85 Å"}, "shortest_distances_of_other_pairs_Å": {"Pa–Pa": 3.87}, "lowest_mixture_of_other_formulas": [{"formula": "PaSe2", "space_group": "Pnma", "share_of_atoms": 0.75, "formation_energy_eV_per_atom": -1.637, "structure_is_by_analogy": true}, {"formula": "H2", "space_group": "I4/mmm", "share_of_atoms": 0.25, "formation_energy_eV_per_atom": -0.004, "structure_is_from": "the Materials Project"}], "energy_above_that_mixture_meV_per_atom": -71}, "structure": {"cell": {"a": 3.874, "c": 19.922}, "sites": [["Pa", "3a", 0, 0, 0], ["H", "3a", 0, 0, 0.3334], ["Se", "3a", 0, 0, 0.5777], ["Se", "3a", 0, 0, 0.7557]], "relaxed_in": "r²SCAN+rVV10", "before_relaxation": {"source": "a calculated one from the Alexandria database", "space_group": "R3m", "cell": {"a": 3.894, "c": 20.972}, "sites": [["Pa", "3a", 0, 0, 0], ["H", "3a", 0, 0, 0.3335], ["Se", "3a", 0, 0, 0.5819], ["Se", "3a", 0, 0, 0.7514]]}}, "notes_on_the_results": {"notes": ["Through its 3 H and 6 Se, Pa shares faces with 6 Pa.", "The strongest bonds, judged by their lengths, form layers, and the shortest contact between those is Se–Se at 3.82 Å.", "The formation energy is relative to tetragonal Pa, H₂ molecules and trigonal Se.", "The relaxed crystal is itself among the listed phases, one from Alexandria.", "No moments survive from a start with parallel spins.", "The band gap is indirect, from a point near k = (0.07, 0.07, 0) to a point near k = (0.34, 0.34, 0.25). The least direct gap lies at a point near k = (0.26, 0.26, 1.5). Here k is in the reciprocal axes of the conventional cell."]}, "run_times": {"relaxation_and_ground_state": ["The learned potential PET-MAD, first guess at the structure, which DFT may not use (4 atoms): 13 s on 4 vCPUs (AMD EPYC).", "r²SCAN+rVV10 single point, 2 runs (4 atoms): 5 s (64 k-points) and 6 s (108 k-points, spin-polarised) on 4 vCPUs (AMD EPYC).", "r²SCAN+rVV10 relaxation, 3 runs (4 atoms): from 6 s (108 k-points, 2 steps) to 12 s (500 k-points, 3 steps) on 4 vCPUs (AMD EPYC), summing to 29 s.", "r²SCAN+rVV10 single point with band energies, 3 runs (4 atoms, 108 k-points): from 5 s (bands at 23 k-points) to 10 s (bands at 90 k-points) on 4 vCPUs (AMD EPYC), summing to 21 s.", "r²SCAN+rVV10+SOC single point with band energies (4 atoms, 64 k-points, bands at 12 k-points): 7 s on 4 vCPUs (AMD EPYC).", "r²SCAN+rVV10+SOC single point with band energies (4 atoms, 64 k-points, with a search for the band edges over many further k-points): 6 s on 16 vCPUs (AMD EPYC).", "Together these used 7.0 vCPU-minutes."]}}